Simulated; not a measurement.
{"formula": "K2NpBr6", "space_group": "P-31m", "property": "a calculation that gave no result", "of": {"calculation": "the peeling of one layer"}, "method": {"name": "the peeling of one layer, for the crystal as relaxed in r²SCAN+rVV10", "program": "The DFT code for the ground state"}, "notes": ["The remaining notes are on the crystal's structure and ground state.", "A partly filled 5f shell has several states in r²SCAN, and a calculation can end in one that is up to 0.1 eV per atom above the lowest, with another gap and another ranking of the magnetic orders.", "The ground state's moments on neptunium are the spins alone, without the orbital moments that spin–orbit coupling brings. The real moments on neptunium, and their order, may be quite different, or they may vanish.", "r²SCAN puts the filled 5f levels of neptunium too high and the empty ones too low, so the real gap may be much wider than r²SCAN's, as it was by 1.5 to 2 eV in our tests of three dioxides.", "With spin–orbit coupling a gap in r²SCAN+rVV10 is usually too narrow, so it needn't be nearer the real one than the gap without.", "r²SCAN+rVV10 can choose the wrong magnetic order, or give one to a crystal that really has none."], "caution": "The crystal's structure or ground state is in some doubt; see the notes after the results.", "structure": {"cell": {"a": 7.929, "c": 6.37}, "sites": [["K", "2c", "1/3", "2/3", 0], ["Np", "1a", 0, 0, 0], ["Br", "6k", 0.2872, 0, 0.2485]], "relaxed_in": "r²SCAN+rVV10", "starting_structure": "a calculated one, made by putting other elements into a structure from the Materials Project or the Crystallography Open Database and relaxing it with the learned potential PET-OMat"}, "ground_state": {"method": "r²SCAN+rVV10", "program": "dft", "energy_above_hull_meV_per_atom": 50, "magnetic_order": "ferromagnetic", "kind_of_order_is_decided_in_this_method": false}, "notes_on_the_results": {"notes": ["One of the crystal's layers was to be taken out into vacuum, but the free layer's band gap or moments differ so much from the crystal's that its magnetic electrons may have settled in another state, so the two energies aren't compared.", "The remaining notes are on the crystal's structure and ground state.", "The crystal lies 50 meV per atom above another structure of this formula, one from Alexandria in space group P2_1/c.", "The magnetic order is undecided, since the lowest states are too close to rank with confidence.", "The gap depends on the order: in r²SCAN+rVV10 and on the same k-points, another state, with opposed spins and no net moment, has a gap that is 0.12 eV wider."]}, "run_times": {"this_calculation": ["r²SCAN+rVV10 single point, 2 runs (9 atoms, spin-polarised): 36 s (45 k-points) and 68 s (9 k-points, cell with vacuum) on 4 vCPUs (AMD EPYC).", "r²SCAN+rVV10 single point (9 atoms, 9 k-points, spin-polarised, cell with vacuum): 36 s on 16 vCPUs (AMD EPYC).", "Together these used 17 vCPU-minutes."]}}